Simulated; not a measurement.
{"formula": "W2(PO4)3", "space_group": "R-3", "property": "magnetic ordering temperature, exchange couplings and magnons", "method": {"name": "r²SCAN+U (U = 3 eV on W) fit to collinear orders' energies, with a classical Monte Carlo", "program": "The DFT code and UppASD 6.0.2", "known_error": "On oxides and fluorides with a U it was mostly too low, and came within a quarter of the measured ordering temperature for 7 of 9 in our first test but only 1 of 11 in a second, where it gave 0.1 to 2 times the measured one, and it was far too high for a ferromagnetic iodide."}, "notes": ["These values belong to the calculated collinear order, which may well not be the real one, and another order would have others.", "The couplings are from the energies of collinear orders, with the relaxed crystal held. 12 runs were made, in cells of up to 68 atoms. The k-meshes have 16 to 25 points.", "The model leaves out anisotropy, which can hold a collinear order against a small gain.", "The Curie–Weiss temperature is much rougher than an ordering temperature, and can have the wrong sign where couplings compete.", "A coupling's neighbours are the number of such pairs that an atom of its first site has, on average.", "With a U the couplings and magnons may still be too strong. Classical spins order too low, which can hide that in the temperature.", "An element's sites are numbered as they come in the structure.", "The values leave out spin–orbit coupling.", "The remaining notes are on the crystal's structure and ground state.", "The gap in r²SCAN+U may be too narrow, but a U on Mo or W can also open a gap in a crystal that is really a metal.", "The magnetic orders were compared without spin–orbit coupling, which is strong on W, and can change which is lowest.", "r²SCAN+U can choose the wrong magnetic order, or give one to a crystal that really has none."], "caution": "Some of these results are doubtful; see the notes after them.", "structure": {"cell": {"a": 8.573, "c": 22.267}, "sites": [["W", "6c", 0, 0, 0.1421], ["W", "6c", 0, 0, 0.3549], ["P", "18f", 0.0019, 0.2835, 0.7504], ["O", "18f", -0.0028, 0.8131, 0.9082], ["O", "18f", 0.0085, 0.8137, 0.1901], ["O", "18f", 0.07, 0.2216, 0.4059], ["O", "18f", 0.0682, 0.212, 0.7]], "relaxed_in": "r²SCAN+U (U = 3 eV on W)", "starting_structure": "a calculated one from the Materials Project"}, "values": {"neel_temperature_K": null, "mean_field_temperature_K": null, "curie_weiss_temperature_K": 8.9, "model_keeps_the_order": false, "magnon_bandwidth_meV": null, "mean_spins_with_what_they_induce_μB": {"W1": 1.0, "W2": 2.0}, "chief_couplings": [{"pair": "W1–W2", "distance_Å": 4.74, "neighbours": 1, "spins": "parallel", "J_meV": 5.14}, {"pair": "W1–W2", "distance_Å": 5.63, "neighbours": 3, "spins": "parallel", "J_meV": 0.23}, {"pair": "W1–W2", "distance_Å": 6.15, "neighbours": 3, "spins": "opposed", "J_meV": 0.22}, {"pair": "W1–W2", "distance_Å": 6.23, "neighbours": 3, "spins": "opposed", "J_meV": -0.01}, {"pair": "W2–W2", "distance_Å": 5.04, "neighbours": 3, "spins": "opposed", "J_meV": -1.28}, {"pair": "W1–W1", "distance_Å": 5.07, "neighbours": 3, "spins": "opposed", "J_meV": 0.32}]}, "ground_state": {"method": "r²SCAN+U", "program": "dft", "energy_above_hull_meV_per_atom": 6, "magnetic_order": "antiferromagnetic"}, "notes_on_the_results": {"notes": ["They are fitted to E = −Σ J e·e over pairs of unit vectors, so a positive J favours parallel spins. There are 7 couplings, out to 6.3 Å, which take in those of longer bonds. Of the couplings, 1 is too small to tell from none, and taken as none. The fit misses the energies by 0.02 meV per spin, where those energies span 7.7 meV per spin. One of the orders lies 0.43 meV per spin below the calculated order.", "All of one atom's couplings add up to: W1 +4.24, W2 +9.05 meV. In such a sum each counts as positive where it favours this order. In the model, parallel spins lie 0.80 meV per spin above this order, with the structure held.", "Cooled in UppASD, the model ends in another collinear order, 0.44 meV per spin below this order. That gain is 11.8% of the cooled state's energy. In that state the W1–W2 pairs at 5.63 Å that are parallel in this order have a mean cosine of −1.00, and the W1–W2 pairs at 6.15 Å that are opposed in this order have a mean cosine of +1.00.", "In a classical Monte Carlo (UppASD) the cooled state orders at 9.8 K, against 30 K in mean field. Since that state isn't the collinear order that was calculated, neither of its temperatures is given as a value. In one direction its order has next to no stiffness, since its layers or chains are hardly coupled or since couplings cancel, and a lone layer or chain of such spins never quite orders. So the Monte Carlo's figure is only an estimate: the temperature at which the order spreads across the finite sample that was simulated, or across one of its layers. Whether and where the real crystal orders would depend on its anisotropy and on quantum fluctuations, which are left out.", "With the same couplings, quantum spins that all had one S would have mean-field and Curie–Weiss temperatures (S + 1)/S times as large as these classical ones. But the model's moments differ in size, and if the real spins do too, no such factor holds."]}, "run_times": {"this_property": ["r²SCAN+U single point, 12 runs (spin-polarised): from 11 s (34 atoms, 25 k-points) to 26 s (68 atoms, 16 k-points) on 16 vCPUs (AMD EPYC), summing to 3.3 min.", "UppASD, classical Heisenberg Monte Carlo temperature scan with the model's ground state (4 spins and 26 couplings per cell, supercells of some thousands of spins): 57 s on 16 vCPUs (AMD EPYC).", "Together these used 68 vCPU-minutes."]}}